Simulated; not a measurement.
{"formula": "RbSbBrF3", "space_group": "P-1", "property": "point defect", "of": {"defect": "interstitial H"}, "method": {"name": "r²SCAN supercell at one k-point, searched from several starting structures in PBEsol, corrected for its size, and set against HSE06's band edges", "program": "VASP 6.6.1, with our DFT code for the band edges and the permittivity, and pydefect 0.10.1 for the correction"}, "notes": ["Charges from +1 to −3 were calculated, in a supercell of 48 atoms whose images lie 9.8 Å apart. There, at one mean-value k-point, away from Γ, VASP relaxed 17 defect structures with PBEsol, and then, with r²SCAN, the best at each charge that the defect held. A relaxation stops, often at its first step in the second functional, once it is predicted to gain under 4 meV more in the first or 8 meV in the second, and that gain is counted. One that runs out of steps may have up to 50 meV left. The size correction (after Kumagai and Oba) uses a static permittivity of 5.6 to 10.1 by axis.", "The band edges are HSE06's, by our DFT code, 4.8 eV apart. Aligned by the mean electrostatic potential, HSE06's valence-band top lies 0.40 eV below r²SCAN's, and its conduction-band bottom 0.19 eV above r²SCAN's, whose gap is 4.18 eV with the supercell's settings. These values leave out spin–orbit coupling, which narrows the ground state's gap by 0.08 eV. Unless it is said below, a deep level stays put while those edges move, so its depth changes by that edge's shift.", "Only its likeliest places were calculated, so a lower one may have been missed. Only the nearest neighbours are listed, so longer bonds may be left out.", "The remaining notes are on the crystal's structure and ground state.", "The gap of a halide in r²SCAN is typically 25 to 35% too narrow, by our tests."], "caution": "Some of these results are doubtful; see the notes after them.", "values": {"stable_charges": null, "transition_levels": null, "formation_energy_with_fermi_level_at_valence_band_top_eV": null, "formation_energy_with_fermi_level_in_mid_gap_eV": null}, "structure": {"cell": {"a": 4.494, "b": 7.7, "c": 8.97, "alpha": 110.45, "beta": 100.04, "gamma": 104.07}, "sites": [["Rb", "2i", 0.0148, 0.189, 0.3504], ["Sb", "2i", 0.314, 0.6608, 0.2078], ["Br", "2i", 0.437, 0.2675, 0.0714], ["F", "2i", 0.2209, 0.2584, 0.6988], ["F", "2i", 0.305, 0.6232, 0.415], ["F", "2i", 0.3962, 0.9446, 0.3189]], "relaxed_in": "r²SCAN", "starting_structure": "a measured one from the Crystallography Open Database"}, "ground_state": {"method": "r²SCAN", "program": "our DFT code", "energy_above_hull_meV_per_atom": 0, "magnetic_order": "none"}, "notes_on_the_results": {"notes": ["The defect's levels aren't settled, since at a charge of −1, −2 and −3 the whole cell rearranged. Started from the same rearrangement, the perfect supercell gains nothing that matters in PBEsol, so the rearrangement is the defect's own, and reaches too far for this cell.", "The study goes on without counting those runs of the defect, so none of the numbers below is settled. That leaves no calculated state at a charge of −2 and −3, though one there may be stable. It may lie far lower, so any formation energy below may be far too high, and any charge beyond those that were calculated is a guess. As the Fermi level rises through the gap, the defect's charge goes from +1 to −1. (+1/−1) lies 2.62 eV above the valence-band top and 2.15 eV below the conduction-band bottom. It takes more than one electron at once (negative U), and there the charge 0 lies 0.28 eV higher. A missing state could only deepen the donor level.", "At a charge of +1, it has 1 F at 1.01 Å, and one F atom has moved 0.8 Å towards it. At a charge of −1, it has 1 Sb at 1.75 Å, and one F atom has moved 0.8 Å away from it.", "Formation energy, not settled: 1.80 eV with the Fermi level in mid-gap (−0.59 eV at the valence-band top and −0.12 eV at the conduction-band bottom), under the conditions of growth that favour the defect most, with a chemical potential, counted from the element at 0 K, of −0.71 eV for H, in equilibrium with H₂ gas at 1000 K and 1 bar. Steam and other gaseous compounds are counted only as solids at 0 K, so in a crystal that hydrogen reduces easily the true energy is higher. Where the energy is below zero, the defect would form until it had moved the Fermi level. From H₂ gas at 1000 K and 1 bar, whatever else that would form, H⁺ costs −0.59 eV with the Fermi level at the valence-band top.", "At a charge of 0 the defect can capture an electron from the conduction-band bottom, which frees 2.43 eV. Its luminescence isn't settled, since its levels aren't, so these numbers are only for information. The atoms then rearrange, by 15.9 amu^½ Å in mass-weighted distance, and give 2.24 eV to phonons, so the emission peaks at 0.19 eV. Of that relaxation, 0.36 eV is the correction for the cell's size, mostly for the ions' polarisation beyond it. The motion and its forces are only those within the cell. An atom moves by 1.5 Å or more, so that distance is too long if a like site lies nearer. By the forces that set off that motion, the phonons' mean energy is 24 meV, and so the Huang–Rhys factor is 93. That makes the band 0.55 eV wide at half its height in the cold, and 0.83 eV at 300 K. The two states' parabolas cross 0.00 eV up, which is the classical barrier to capture without light. Any error in HSE06's gap passes into these energies. This capture is at the level (0/−1), 2.34 eV above the valence-band top and 2.43 eV below the conduction-band bottom. That isn't among the levels above, since the state at a charge of 0 misses being stable by 0.28 eV where it comes nearest. In that state, with one unpaired electron and 70% of the atoms' spin on one Sb, it has 1 F at 1.00 Å, and one F atom has moved 1.3 Å towards it.", "At a charge of −1, −2 and −3 at least one starting structure didn't settle, or rearranged the whole cell, and is left out.", "These further numbers aren't settled. States at a charge of −1, −2 and −3 aren't counted, since the whole cell rearranged. If they are counted, then by r²SCAN's own states, at +1, 0, −1, −2 and −3, (+1/−1) lies 2.32 eV below the conduction-band bottom, (−1/−3) lies 0.69 eV below the conduction-band bottom and the uncounted state at a charge of −2 misses being stable by 0.40 eV."], "on_the_method": {"known_error": "This sort of defect wasn't checked systematically, but donors' levels deeper than 0.1 eV were 0.4 eV from measured ones on average, and anion vacancies' 0.6 eV; formation energies were 0.5 eV off for Schottky and Frenkel pairs, nearly all in halides, and a like calculation of neutral oxygen vacancies was 0.8 eV off."}}, "run_times": {"this_property": ["Our DFT code, r²SCAN single point (12 atoms, 45 k-points): 10 s on 4 vCPUs (Intel Xeon).", "Our DFT code, r²SCAN single point (12 atoms, 168 k-points): 9 s on 16 vCPUs (AMD EPYC).", "Our DFT code, HSE06 single point with band energies (12 atoms, 24 k-points, bands at 5 k-points): 96 s on 16 vCPUs (AMD EPYC).", "Our DFT code, r²SCAN single point with band energies (12 atoms, 84 k-points, bands at 4 k-points): 15 s on 4 vCPUs (Intel Xeon).", "Our DFT code, r²SCAN DFPT Γ-point phonons, permittivity and Born charges with their ground state (12 atoms, 45 k-points, further k-points of its own for the field's response): 31 s on 16 vCPUs (AMD EPYC).", "pydefect, finite-size charge corrections, 23 runs: 2 to 3 s each on 4 vCPUs (AMD EPYC), summing to 54 s.", "Its runs, timed or not, include those on the perfect crystal, and any on an element, but not those behind its hull of competing phases."]}}